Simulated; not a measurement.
{"formula": "TbOI", "space_group": "P4/nmm", "property": "relaxed structure and formation energy", "method": {"name": "r²SCAN+rVV10", "program": "our DFT code", "known_error": "On layered crystals in our tests, it missed measured formation enthalpies by 0.08 eV per atom and volumes by 1.9% on average. Its competing phases and elements may have used any of our builds. Put on one zero, their energies agreed within 0.13 meV per atom in nine of ten, but about one magnetic run in fifty ended in another state."}, "notes": ["A learned potential took the relaxation's first steps, and DFT finished it. No distortion of lower symmetry was looked for, except any that an order of spins or orbitals brings, so the crystal may be unstable against one.", "The values with spin–orbit coupling rest on a further run, with no atom moved. All the others leave it out. In our tests on six compounds, our DFT code and VASP differed by 0.01 eV per atom on average in the coupling's effect on the formation energy.", "The hull is built from a list of measured and predicted phases of these elements, in the same method. Most of those were relaxed by a learned potential and then loosely by DFT, which in a few left the potential's cell as it was.", "Our list of phases has no other structure of this formula, so none was compared.", "Tb is calculated as trivalent, with its 4f electrons held in the core, so their moment and levels are left out. Its PAW file is pslibrary's, regenerated with an added f projector that was set by agreement with VASP.", "Holding 4f in the core leaves false steps in formation energy from one lanthanide to the next. In our tests against measurement, and relative to La₂O₃, the sesquioxides in plain r²SCAN are bound too weakly by 0.4 eV for each Pr, 0.25 for Nd and 0.1 for Sm, and too strongly by up to 0.1 for Tb to Er and 0.2 for Tm. Gd's and Lu's, with 4f in the valence, are 0.15 and 0.2 too weak on that scale. The steps are smaller in alloys. The energy above the hull mostly cancels these steps. A frozen 4f shell overstates the lanthanides' contraction. In our r²SCAN tests against measured cells, insulators' volumes were typically 2% too large with Pr or Nd and 1 to 2% too small with Dy to Tm, against 0.5% too large with Y, La or Lu. Tb's filled 4f level can really lie above the anions' bands, and narrow the gap greatly. Tb₂O₃'s measured optical gap is 3.8 eV (quoted by Gillen et al., arXiv:1208.0503), while in our test HSE06 gave 5.1 with Tb's 4f shell frozen.", "The gap in r²SCAN+rVV10 is usually too narrow, unless a real 4f level lies inside it.", "With spin–orbit coupling a gap in r²SCAN+rVV10 is usually too narrow, so it needn't be nearer the real one than the gap without.", "Its values with spin–orbit coupling are our DFT code's without it, plus the changes that VASP finds in r²SCAN, since our DFT code can't add it with our PAW files that hold 4f electrons in the core."], "structure": {"origin_choice": 2, "cell": {"a": 3.93, "c": 9.19}, "sites": [["Tb", "2c", 0.25, 0.25, 0.1198], ["O", "2a", 0.75, 0.25, 0], ["I", "2c", 0.25, 0.25, 0.6755]], "relaxed_in": "r²SCAN+rVV10", "before_relaxation": {"source": "a calculated one, made by putting other elements into a structure from the Materials Project or the Crystallography Open Database and relaxing it with the learned potential PET-OMat", "space_group": "P4/nmm", "origin_choice": 2, "cell": {"a": 3.963, "c": 9.646}, "sites": [["Tb", "2c", 0.25, 0.25, 0.1145], ["O", "2a", 0.75, 0.25, 0], ["I", "2c", 0.25, 0.25, 0.6855]]}}, "values": {"formation_energy_eV_per_atom": -3.075, "energy_above_hull_meV_per_atom": 0, "band_gap_eV": 3.91, "gap_is_direct": false, "least_direct_gap_eV": 4.12, "density_g_per_cm3": 7.06, "volume_Å3_per_atom": 23.65, "magnetic_order_without_4f_moments": "none", "formation_energy_with_spin_orbit_eV_per_atom": -3.058, "band_gap_with_spin_orbit_eV": 3.57, "least_direct_gap_with_spin_orbit_eV": 3.78, "dimensions_of_bonding": 2, "is_polar": false, "nearest_neighbours_Å": {"Tb–O": 2.25, "Tb–I": 3.36}, "neighbours": {"Tb": "4 O at 2.25 Å and 4 I at 3.36 Å [TbO₄I₄ square antiprism; 1 more I at 4.08 Å]", "O": "4 Tb at 2.25 Å", "I": "4 Tb at 3.36 Å"}, "shortest_distances_of_other_pairs_Å": {"Tb–Tb": 3.54}, "lowest_mixture_of_other_formulas": [{"formula": "Tb2O3", "space_group": "Ia-3", "share_of_atoms": 0.556, "formation_energy_eV_per_atom": -3.924, "structure_is_from": "the Materials Project"}, {"formula": "TbI3", "space_group": "R-3", "share_of_atoms": 0.444, "formation_energy_eV_per_atom": -1.622, "structure_is_by_analogy": true}], "energy_above_that_mixture_meV_per_atom": -174}, "notes_on_the_results": {"notes": ["Through its 4 O and 4 I, Tb shares faces with 4 Tb, edges with 4 Tb, and corners with 4 Tb.", "The strongest bonds, judged by their lengths, form layers, and the shortest contact between those is I–I at 4.26 Å.", "The formation energy is relative to hcp Tb (taken without spin, though weak 5d moments would lower that metal by about 20 meV per atom in r²SCAN with 4f frozen), O₂ molecules and solid I₂.", "The relaxed crystal is itself among the listed phases, one built by analogy with a form of YOI.", "No moments survive from a start with parallel spins.", "The band gap is indirect, from a point near k = (0.3, 0, 0) to a point near k = (0.41, 0.41, 0). The least direct gap lies at Γ. Here k is in the reciprocal axes of the conventional cell.", "In VASP's r²SCAN, the gap with spin–orbit coupling is 3.62 eV, against 3.96 eV without it. Its band edges weren't searched for again with spin–orbit coupling, so its gap with that may be too wide."]}, "run_times": {"relaxation_and_ground_state": ["The learned potential PET-OMat, first guess at the structure, which DFT may not use (6 atoms): 12 s on 4 vCPUs (AMD EPYC).", "Our DFT code, r²SCAN+rVV10 single point (6 atoms, 64 k-points, spin-polarised): 13 s on 4 vCPUs (Intel Xeon).", "Our DFT code, r²SCAN+rVV10 relaxation, 2 runs (6 atoms): 16 s (256 k-points, 2 steps) and 24 s (64 k-points, 7 steps) on 4 vCPUs (Intel Xeon).", "Our DFT code, r²SCAN+rVV10 single point with band energies, 4 runs (6 atoms, 64 k-points): from 8 s (bands at 17 k-points) to 16 s (bands at 63 k-points) on 4 vCPUs (Intel Xeon), summing to 42 s."]}}